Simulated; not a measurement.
{"formula": "Cu2MgO4", "space_group": "I4_1/a", "property": "point defect", "of": {"defect": "Mg vacancy"}, "method": {"name": "r²SCAN supercell at one k-point, searched from several starting structures in PBEsol, corrected for its size, and set against HSE06's band edges", "program": "VASP 6.6.1, with our DFT code for the band edges and the permittivity, and pydefect 0.10.1 for the correction"}, "notes": ["Charges from +4 to −2 were calculated, in a supercell of 84 atoms whose images lie 9.7 Å apart. There, at one mean-value k-point, away from Γ, VASP relaxed 56 defect structures with PBEsol, and then, with r²SCAN, the best at each charge that the defect held. A relaxation stops, often at its first step in the second functional, once it is predicted to gain under 4 meV more in the first or 8 meV in the second, and that gain is counted. One that runs out of steps may have up to 50 meV left. The size correction (after Kumagai and Oba) uses a static permittivity of 11 to 24 by axis.", "At a charge of 0 or above, the vacancy's holes can bond the anions around it in many ways. So further starting structures brought those anions together, or moved one towards the empty site. The most promising new structures, if any, were also relaxed in r²SCAN, and count where it finds them clearly lower. A still lower one isn't ruled out.", "The remaining notes are on the crystal's structure and ground state.", "In our tests on oxides and fluorides of Cu or Ag that is beyond divalent, the gap in r²SCAN was typically 45 to 65% narrower than HSE06's, which may itself be too wide."], "caution": "Some of these results are doubtful; see the notes after them.", "structure": {"origin_choice": 2, "cell": {"a": 5.368, "c": 9.313}, "sites": [["Cu", "8c", 0, 0, 0], ["Mg", "4b", 0, 0.25, 0.625], ["O", "16f", 0.1569, 0.0468, 0.8272]], "relaxed_in": "r²SCAN", "starting_structure": "a calculated one from the Alexandria database"}, "values": {"host_band_gap_eV": 2.12, "stable_charges": null, "transition_levels": [{"charges": "+2/-1", "above_valence_band_eV": null, "below_conduction_band_eV": null}, {"charges": "-1/-2", "above_valence_band_eV": null, "below_conduction_band_eV": null}], "formation_energy_with_fermi_level_at_valence_band_top_eV": {"+2": 2.5, "-1": null, "-2": 6.63}, "formation_energy_with_fermi_level_in_mid_gap_eV": null, "growth_for_these_energies": {"chemical_potentials_from_elements_at_0_K_eV": {"Mg": -5.95}, "in_equilibrium_with": ["the phases into which the crystal would decompose, in its place", "solid MgO from the Materials Project"]}, "unpaired_electrons": {"+2": 0, "-1": 1, "-2": 0}}, "ground_state": {"method": "r²SCAN", "program": "our DFT code", "energy_above_hull_meV_per_atom": 12, "magnetic_order": "none"}, "notes_on_the_results": {"notes": ["Aligned by the mean electrostatic potential, HSE06's valence-band top lies 0.93 eV below r²SCAN's, and its conduction-band bottom 0.33 eV above r²SCAN's, whose gap is 0.86 eV with the supercell's settings. Unless it is said below, a deep level stays put while those edges move, so its depth changes by that edge's shift.", "It isn't clear whether one of its orbitals shifts with a band edge from r²SCAN to HSE06, which leaves its donor level, its acceptor level (between 0.86 and 1.19 eV above the valence-band top) and its level (−1/−2) unsettled.", "At a charge of −2, its 8 nearest O (at first 2.19 to 2.33 Å away) move about 0.15 Å outwards. At a charge of −1, with one unpaired electron and 54% of the atoms' spin on four O, its 8 nearest O (at first 2.19 to 2.33 Å away) move about 0.15 Å outwards. At a charge of +2, its 8 nearest O (at first 2.19 to 2.33 Å away) move by up to 0.3 Å outwards and 0.4 Å inwards, and 4 atoms have between them formed 2 O–O bonds of 1.45 Å.", "At a charge of 0 it or the atoms near it can rearrange, but the best such structure that was found misses being stable by 0.03 eV where it comes nearest: its 8 nearest O (at first 2.19 to 2.33 Å away) move by up to 0.3 Å outwards and 0.5 Å inwards, and two O have formed a bond of 1.47 Å.", "By these energies the crystal can't form from O₂ at 1000 K and 1 bar (−1.10 eV for O), so, of the growths that its competing phases allow, the one that needs the least of that gas is taken, whether or not it is the best. These energies put the crystal 10 meV per atom above its competing phases of other formulas, which is within the functional's error, so it is taken as level with them, which narrows the chemical potentials' range or fixes them.", "At a charge of 0 the defect can capture an electron from the conduction-band bottom, which frees 1.28 eV. Its luminescence isn't settled, since its level (0/−1) turns on whether one of its orbitals moves with a band edge, which is in doubt, so these numbers are only for information. The atoms then move, by 5.9 amu^½ Å in mass-weighted distance, and give 1.01 eV to phonons, so the emission peaks at 0.27 eV. Of that relaxation, 0.02 eV is the correction for the cell's size, mostly for the ions' polarisation beyond it. The motion and its forces are only those within the cell. By the forces that set off that motion, the phonons' mean energy is 16 meV, and so the Huang–Rhys factor is 63. That makes the band 0.30 eV wide at half its height in the cold, and 0.55 eV at 300 K. The two states' parabolas cross 0.02 eV up, which is the classical barrier to capture without light. Any error in HSE06's gap passes into these energies. This capture is at the level (0/−1), 0.84 eV above the valence-band top and 1.28 eV below the conduction-band bottom. That isn't among the levels above, since the state at a charge of 0 misses being stable by 0.03 eV where it comes nearest. In that state, its 8 nearest O (at first 2.19 to 2.33 Å away) move by up to 0.3 Å outwards and 0.5 Å inwards, and two O have formed a bond of 1.47 Å.", "A separate search, for the crystal's neutral vacancies, which our DFT code relaxed from a learned potential's guesses, found this defect lower, with a formation energy at the valence-band top of 3.68 eV at a charge of 0. So which charges are stable isn't settled, nor is any level or energy that this undercuts. With the Fermi level at the valence-band top, Cu on Mg's site and a distant vacancy of Cu together cost 3.9 eV less, so there this vacancy may turn into such a pair.", "These numbers aren't settled, and are only for information. The charges that came out stable are +2, −1 and −2. With the Fermi level at the valence-band top, the formation energy came out at 2.50 eV at a charge of +3, 4.04 eV at +1, 4.24 eV at 0 and 5.08 eV at −1. Counted from the valence-band top, the runs put the level (+2/−1) at 0.86 eV and the level (−1/−2) at 1.55 eV. In mid-gap the formation energy came out at 4.02 eV.", "With the Fermi level at the valence-band top, the formation energy is 3.98 eV at a charge of +4. By these runs that charge is never stable, and in a larger cell the defect may not keep it."], "on_the_method": {"known_error": "This sort of defect wasn't checked systematically, but donors' levels deeper than 0.1 eV were 0.4 eV from measured ones on average, and anion vacancies' 0.6 eV; formation energies were 0.5 eV off for Schottky and Frenkel pairs, nearly all in halides, and a like calculation of neutral oxygen vacancies was 0.8 eV off."}}, "run_times": {"this_property": ["Our DFT code, r²SCAN single point (14 atoms, 75 k-points): 3 s on 4 vCPUs (AMD EPYC).", "Our DFT code, HSE06 single point with band energies (14 atoms, 5×5×5 k-mesh, bands at 1 k-point): 47 s on 16 vCPUs (Intel Xeon).", "Our DFT code, r²SCAN single point with band energies (14 atoms, 128 k-points, bands at 4 k-points): 4 s on 4 vCPUs (AMD EPYC).", "Our DFT code, r²SCAN DFPT Γ-point phonons, permittivity and Born charges with their ground state (14 atoms, 6×6×6 k-mesh, further k-points of its own for the field's response): 47 s on 16 vCPUs (AMD EPYC).", "pydefect, finite-size charge corrections, 63 runs: 2 to 5 s each on 4 vCPUs, summing to 2.6 min.", "Its runs, timed or not, include those on the perfect crystal, and any on an element, but not those behind its hull of competing phases."]}}